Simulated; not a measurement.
{"formula": "Ca2IrPd3Ge4", "space_group": "P-4m2", "property": "plasma frequency and Fermi velocity", "method": {"name": "r²SCAN", "program": "The DFT code and BoltzTraP2 26.3.1", "known_error": "In our tests on 28 metals, its plasma frequencies missed the measured ones by 13% in the median and were mostly too high, most of all in the magnets Fe and FeSn, at 1.7 and 2.6 times the measured."}, "notes": ["BoltzTraP2 interpolated the bands from 702 irreducible k-points. The sums over the Fermi surface are at 300 K, without spin–orbit coupling. The plasma frequency is Drude's, unscreened. All electrons are taken to have one mean free path λ, which isn't calculated. Correlations that make electrons heavier are left out."], "values": {"plasma_frequency_eV": 4.65, "rms_fermi_velocity_1e5_m_per_s": 6.48, "resistivity_times_mean_free_path_1e-16_ohm_m2": 15.3, "lowest_plasma_frequency_eV": 1.9, "highest_plasma_frequency_eV": 5.53, "resistivity_times_mean_free_path_along_best_axis_1e-16_ohm_m2": 10.8, "resistivity_times_mean_free_path_along_worst_axis_1e-16_ohm_m2": 98.0}, "structure": {"cell": {"a": 4.143, "c": 10.708}, "sites": [["Ca", "2g", 0, 0.5, 0.2518], ["Ir", "1a", 0, 0, 0], ["Pd", "1b", 0.5, 0.5, 0], ["Pd", "2g", 0, 0.5, 0.6386], ["Ge", "1c", 0.5, 0.5, 0.5], ["Ge", "1d", 0, 0, 0.5], ["Ge", "2g", 0, 0.5, 0.8702]], "relaxed_in": "r²SCAN", "starting_structure": "a calculated one from the Alexandria database"}, "ground_state": {"method": "r²SCAN", "program": "dft", "energy_above_hull_meV_per_atom": 33, "magnetic_order": "none"}, "notes_on_the_results": {"notes": ["The plasma frequency is 5.53 eV in the ab plane and 1.90 along c, with a root mean square of 4.65. On their own k-mesh, these sums have 0.36 states per eV and atom at the Fermi level.", "The resistivity times λ is 10.8 × 10⁻¹⁶ Ω m² in the ab plane and 98.0 along c, with a harmonic mean of 15.3."]}, "run_times": {"this_property": ["r²SCAN single point with band energies (10 atoms, 256 k-points, bands at 50 k-points): 35 s on 4 vCPUs (AMD EPYC).", "r²SCAN single point with band energies, 6 runs (10 atoms, 256 k-points): from 16 s (bands at 126 k-points) to 35 s (bands at 320 k-points) on 16 vCPUs (AMD EPYC), summing to 3.0 min.", "BoltzTraP2, band interpolation and Boltzmann transport, 4 runs (10 atoms): from 5 s (6 bands, 50 irreducible k-points) to 9 s (7 bands, 702 irreducible k-points) on 4 vCPUs (Intel Xeon), summing to 24 s.", "Together these used 51 vCPU-minutes."]}}